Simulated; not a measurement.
{"material": "amorphous SiO₂/largely crystalline HfO₂ with an oxide layer of 50% Ce and 50% Y", "family": "dipole layers between amorphous silica and largely crystalline hafnia", "design": {"dopant": "Y", "codopant": "Ce", "share": 50}, "added_cations_1e14_per_cm2": {"Ce": 3.63, "Y": 3.63}, "method": "Learned potentials made this structure. NEP89 quenched the two films, and PET-MAD relaxed them, and then, with every mass set to 25 u, melted the middle of the stack at 5000 K, held it at 3200 K for 4.5 ps, cooled it to 1400 K in 9 ps and then to 100 K, and relaxed it. r²SCAN at 500 eV (PAW, Γ point, dipole correction) then relaxed it for up to 12 steps, towards 0.12 eV/Å. Atoms tagged 0 stayed where the potentials put them, and those tagged 2 moved as one body. The undoped stacks' and crystalline oxides' values were calculated beforehand in the DFT code, with the same PAW files. A threshold shift is the vacuum step of a blank, which is the same stack with a layer of HfO₂, less this stack's.", "check_against_measurements": "This method missed its check: for six elements, differences between mean shifts were 0.32 V off, where 0.25 was allowed and predicting no change gives 0.44. That supports a large change's direction, and not its size. The other quantities are unchecked. No measured shift was compared for Ce. Measured with Y alone, in other stacks: −0.14 V for 0.1 nm of its oxide, and −0.22 V for 0.7 nm (Zheng et al., IEEE Transactions on Electron Devices, 2022).", "limits": "There is no silicon channel, gate metal or fixed charge, and the layer was put at the interface by hand. The potentials have no explicit long-range electrostatics. PET-MAD's energies favour large dipoles more than r²SCAN's do, so it probably exaggerates differences between layers. The slab's free faces can set its gap. The melt's height is fixed by an assumed volume for each oxide, which the added thickness mostly repeats.", "note": "This is one small glass. Its step scatters from glass to glass by 0.6 to 1.2 V, depending on the layer, so only the mean of many is a prediction. A state's shares are as the DFT code divides it among the atoms, and another division would give other shares.", "zero_of_the_shifts": "The blank only adds HfO₂ to HfO₂, which should shift nothing, yet its vacuum step lies 0.26 ± 0.05 V from that of the stack with no layer, for an unknown cause. So the zero of these shifts is unsure by about that much, and those from the blank were mostly more negative than the measured ones.", "threshold_shift_of_all_cells_V": {"mean": -0.413, "standard_error": 0.062, "cells": 125, "mean_from_the_stack_with_no_layer": -0.145}, "r2SCAN": {"vacuum_step_hafnia_less_silica_eV": 0.087, "slab_gap_eV": 0.282, "highest_filled_state_shares": {"O": 0.95, "Si": 0.0, "Hf": 0.05, "Ce": 0.0, "Y": 0.0}, "lowest_empty_state_shares": {"O": 0.04, "Si": 0.0, "Hf": 0.0, "Ce": 0.96, "Y": 0.0}, "threshold_shift_V": -1.51, "largest_force_left_eV_per_angstrom": 0.078, "dopants": {"Ce": {"effective_coordination_number": 5.58, "oxygen_bond_angstrom": 2.272, "share_of_its_oxygens_on_Si": 0.52, "share_of_its_oxygens_on_Hf": 0.52}, "Y": {"effective_coordination_number": 5.06, "oxygen_bond_angstrom": 2.223, "share_of_its_oxygens_on_Si": 0.45, "share_of_its_oxygens_on_Hf": 0.68}}, "Si_O_Si_bridges": 40, "oxygens_on_one_Si": 16, "O_O_bonds": 0}, "structure_from_the_learned_potentials": {"cell_angstrom": [10.5, 10.5, 29.0], "elements": "O O Si O O O O O O Si Si O Si Si Si O O O Si O O O Si O O O Si Si O O Si O O O Si O Si O O Si O O O O O Si O Si O Si Si O O Si Si Si O O O O O Si O O O O Si Si O O O O Hf Hf O Hf O O Hf O Hf O O Hf Hf O Hf O Hf O O O O O O Hf O O O O O Hf O Hf O O Hf Hf O O Hf O O O O O O O O O Hf O O O O Hf O O Hf Hf Hf O O Hf O Hf Hf O O O O O Hf O O Ce O Ce O O O O O Y Ce O O O Ce Y Y Y O O O O", "tags": "1000010001111101010001000001111010010001110111011001110010010001001010101112121211112221212222111111221111212121222121221211221211112222222211221111111111111111111111", "positions_angstrom": [[2.742, 5.886, 10.239], [2.27, 1.735, 8.226], [4.449, 5.534, 6.029], [8.019, 7.15, 5.036], [8.524, 3.012, 6.26], [4.233, 1.034, 12.769], [5.318, 6.712, 5.288], [0.569, 9.319, 8.476], [6.514, 10.289, 7.526], [2.981, 0.759, 9.456], [9.246, 10.312, 11.788], [6.091, 8.471, 9.729], [0.018, 6.531, 14.252], [1.188, 8.286, 11.968], [6.81, 8.898, 8.344], [9.902, 3.424, 14.725], [5.598, 1.404, 5.663], [8.337, 9.061, 8.913], [6.651, 0.181, 5.928], [6.735, 7.722, 7.234], [9.37, 0.597, 7.68], [6.651, 5.088, 17.921], [8.494, 4.187, 7.373], [1.124, 5.967, 8.152], [9.398, 8.479, 6.727], [2.342, 7.92, 7.005], [1.857, 1.486, 6.638], [9.637, 4.797, 11.721], [4.406, 1.16, 10.081], [4.382, 6.66, 17.601], [0.469, 2.984, 13.604], [7.057, 4.287, 8.073], [3.662, 8.421, 15.953], [2.818, 5.676, 5.935], [5.484, 4.293, 8.418], [2.371, 3.372, 10.435], [4.62, 2.615, 6.161], [8.17, 0.663, 5.491], [8.886, 5.684, 6.957], [6.659, 8.811, 11.238], [9.224, 7.09, 15.082], [4.954, 4.404, 9.965], [1.88, 10.378, 6.406], [3.931, 4.656, 12.3], [0.083, 5.097, 10.4], [1.204, 6.134, 9.796], [4.791, 5.529, 7.624], [3.45, 4.289, 13.875], [2.647, 8.883, 12.047], [1.972, 9.331, 7.64], [1.638, 6.504, 6.685], [10.37, 3.334, 12.111], [8.574, 0.232, 13.213], [3.461, 4.501, 10.698], [9.27, 1.555, 6.356], [6.573, 7.714, 5.614], [0.798, 7.492, 10.598], [0.367, 1.914, 6.079], [4.869, 4.063, 5.429], [6.175, 2.411, 11.754], [4.868, 2.918, 7.763], [9.285, 6.987, 6.075], [3.149, 9.836, 8.632], [0.7, 3.035, 18.769], [9.59, 3.572, 8.401], [6.321, 9.27, 5.142], [5.251, 1.152, 11.506], [9.541, 9.507, 7.983], [1.822, 0.816, 10.578], [3.066, 2.214, 5.841], [8.104, 4.68, 11.443], [0.346, 6.641, 5.683], [5.396, 8.492, 16.943], [7.754, 9.22, 19.87], [9.214, 5.202, 17.475], [3.149, 0.72, 22.427], [1.288, 8.295, 16.522], [8.398, 9.812, 21.948], [2.593, 10.068, 16.838], [6.647, 7.407, 23.961], [1.357, 6.211, 19.629], [3.111, 9.318, 18.724], [8.583, 10.287, 18.456], [9.012, 1.305, 14.997], [10.148, 5.968, 22.438], [3.144, 4.594, 23.912], [8.402, 3.303, 23.534], [7.034, 7.572, 16.261], [4.9, 8.555, 23.532], [6.019, 8.739, 18.939], [1.4, 7.084, 22.146], [4.897, 1.839, 22.141], [4.899, 7.086, 22.143], [3.146, 9.844, 23.895], [6.405, 7.762, 12.434], [8.292, 5.023, 19.442], [4.622, 3.306, 14.362], [9.648, 1.99, 16.81], [3.454, 5.595, 14.802], [1.771, 5.548, 17.812], [10.147, 7.406, 23.961], [3.149, 5.967, 22.438], [3.233, 6.112, 20.27], [9.562, 1.625, 18.769], [8.299, 9.014, 11.421], [0.742, 8.045, 19.401], [6.648, 5.97, 22.435], [1.461, 9.834, 19.801], [10.152, 2.154, 23.955], [10.371, 0.588, 20.329], [8.399, 8.558, 23.533], [9.479, 0.984, 10.702], [8.404, 4.562, 21.955], [1.403, 1.838, 22.136], [1.394, 9.81, 21.948], [8.607, 7.679, 18.846], [6.651, 9.85, 23.904], [2.904, 1.591, 17.536], [4.904, 9.811, 21.949], [10.153, 4.596, 23.912], [2.58, 2.548, 19.129], [3.148, 2.15, 23.961], [6.622, 5.84, 20.31], [6.091, 10.276, 11.56], [4.894, 4.56, 21.955], [4.898, 3.303, 23.536], [4.875, 10.475, 17.132], [6.649, 4.597, 23.906], [7.627, 5.68, 16.26], [4.952, 5.494, 19.177], [2.654, 6.695, 16.279], [2.943, 0.913, 20.282], [8.397, 7.087, 22.144], [10.15, 0.719, 22.428], [6.648, 2.157, 23.957], [1.399, 8.554, 23.532], [6.648, 0.721, 22.429], [3.151, 7.404, 23.964], [10.148, 9.848, 23.903], [8.4, 1.838, 22.141], [10.076, 5.652, 20.273], [0.787, 10.446, 17.964], [1.401, 3.303, 23.534], [1.399, 4.559, 21.953], [9.953, 5.684, 13.005], [9.778, 8.622, 17.306], [4.137, 3.721, 19.066], [7.624, 8.651, 14.15], [7.097, 1.762, 15.067], [7.079, 4.966, 14.592], [2.97, 0.409, 15.028], [8.393, 3.084, 19.345], [0.201, 9.607, 12.087], [0.295, 4.014, 16.733], [5.07, 1.179, 15.011], [0.913, 5.759, 15.348], [6.009, 9.529, 14.988], [0.442, 1.384, 13.788], [0.32, 2.468, 9.837], [4.866, 0.082, 19.392], [2.228, 0.292, 12.881], [6.352, 4.308, 12.658], [9.01, 9.887, 15.654], [6.736, 0.453, 20.33], [1.979, 3.557, 13.79], [0.925, 7.596, 13.441]]}, "structure_after_r2SCAN": {"cell_angstrom": [10.5, 10.5, 29.0], "elements": "O O Si O O O O O O Si Si O Si Si Si O O O Si O O O Si O O O Si Si O O Si O O O Si O Si O O Si O O O O O Si O Si O Si Si O O Si Si Si O O O O O Si O O O O Si Si O O O O Hf Hf O Hf O O Hf O Hf O O Hf Hf O Hf O Hf O O O O O O Hf O O O O O Hf O Hf O O Hf Hf O O Hf O O O O O O O O O Hf O O O O Hf O O Hf Hf Hf O O Hf O Hf Hf O O O O O Hf O O Ce O Ce O O O O O Y Ce O O O Ce Y Y Y O O O O", "tags": "1000010001111101010001000001111010010001110111011001110010010001001010101112121211112221212222111111221111212121222121221211221211112222222211221111111111111111111111", "positions_angstrom": [[2.694, 5.952, 10.224], [2.27, 1.735, 8.226], [4.449, 5.534, 6.029], [8.019, 7.15, 5.036], [8.524, 3.012, 6.26], [4.133, 1.144, 12.707], [5.318, 6.712, 5.288], [0.569, 9.319, 8.476], [6.514, 10.289, 7.526], [2.97, 0.762, 9.437], [9.139, 10.356, 11.7], [6.025, 8.498, 9.688], [-0.194, 6.62, 14.115], [1.09, 8.35, 11.897], [6.81, 8.898, 8.344], [9.743, 3.498, 14.555], [5.598, 1.404, 5.663], [8.337, 9.05, 8.91], [6.651, 0.181, 5.928], [6.735, 7.722, 7.234], [9.37, 0.597, 7.68], [6.376, 5.197, 17.708], [8.494, 4.187, 7.373], [1.124, 5.967, 8.152], [9.398, 8.479, 6.727], [2.342, 7.92, 7.005], [1.857, 1.486, 6.638], [9.488, 4.873, 11.583], [4.384, 1.197, 10.044], [4.132, 6.791, 17.403], [0.331, 3.06, 13.463], [7.057, 4.287, 8.073], [3.421, 8.556, 15.766], [2.818, 5.676, 5.935], [5.484, 4.293, 8.418], [2.325, 3.428, 10.374], [4.62, 2.615, 6.161], [8.17, 0.663, 5.491], [8.886, 5.684, 6.957], [6.536, 8.821, 11.207], [9.02, 7.242, 14.904], [4.92, 4.436, 9.949], [1.88, 10.378, 6.406], [3.865, 4.707, 12.23], [0.024, 5.144, 10.331], [1.155, 6.179, 9.777], [4.791, 5.529, 7.624], [3.295, 4.39, 13.782], [2.55, 8.939, 11.989], [1.972, 9.331, 7.64], [1.638, 6.504, 6.685], [10.19, 3.392, 11.976], [8.439, 0.369, 13.064], [3.412, 4.561, 10.645], [9.27, 1.555, 6.356], [6.573, 7.714, 5.614], [0.715, 7.542, 10.532], [0.367, 1.914, 6.079], [4.869, 4.063, 5.429], [6.153, 2.435, 11.691], [4.868, 2.918, 7.763], [9.285, 6.987, 6.075], [3.149, 9.836, 8.632], [0.443, 3.148, 18.613], [9.59, 3.572, 8.401], [6.321, 9.27, 5.142], [5.197, 1.196, 11.487], [9.541, 9.507, 7.983], [1.783, 0.839, 10.529], [3.066, 2.214, 5.841], [7.969, 4.776, 11.225], [0.346, 6.641, 5.683], [5.152, 8.604, 16.76], [7.51, 9.317, 19.68], [8.966, 5.325, 17.268], [2.899, 0.847, 22.198], [1.051, 8.408, 16.3], [8.149, 9.939, 21.719], [2.339, 10.178, 16.677], [6.398, 7.534, 23.733], [1.112, 6.326, 19.467], [2.858, 9.419, 18.532], [8.375, 10.363, 18.274], [8.83, 1.441, 14.848], [9.899, 6.095, 22.209], [2.895, 4.72, 23.683], [8.152, 3.43, 23.306], [6.78, 7.672, 16.038], [4.65, 8.682, 23.303], [5.778, 8.833, 18.741], [1.15, 7.211, 21.917], [4.648, 1.965, 21.912], [4.65, 7.213, 21.915], [2.897, 9.971, 23.666], [6.275, 7.755, 12.376], [8.039, 5.153, 19.249], [4.421, 3.408, 14.348], [9.448, 2.098, 16.644], [3.244, 5.731, 14.644], [1.517, 5.687, 17.648], [9.898, 7.533, 23.732], [2.899, 6.094, 22.209], [3.001, 6.246, 20.06], [9.296, 1.751, 18.593], [8.174, 9.048, 11.397], [0.492, 8.157, 19.198], [6.398, 6.097, 22.206], [1.202, 9.956, 19.6], [9.903, 2.28, 23.726], [10.127, 0.712, 20.116], [8.149, 8.684, 23.304], [9.411, 0.989, 10.582], [8.154, 4.689, 21.726], [1.153, 1.964, 21.907], [1.145, 9.936, 21.719], [8.346, 7.758, 18.641], [6.401, 9.976, 23.675], [2.615, 1.706, 17.367], [4.654, 9.937, 21.72], [9.904, 4.723, 23.684], [2.332, 2.676, 18.951], [2.899, 2.277, 23.733], [6.371, 5.975, 20.088], [5.97, 10.276, 11.573], [4.645, 4.687, 21.727], [4.648, 3.43, 23.308], [4.636, 10.601, 16.995], [6.4, 4.723, 23.677], [7.377, 5.776, 16.094], [4.699, 5.611, 18.98], [2.423, 6.822, 16.112], [2.69, 1.022, 20.065], [8.148, 7.214, 21.915], [9.901, 0.845, 22.2], [6.399, 2.283, 23.729], [1.149, 8.68, 23.304], [6.399, 0.848, 22.201], [2.902, 7.531, 23.735], [9.898, 9.974, 23.674], [8.15, 1.964, 21.913], [9.817, 5.769, 20.055], [0.528, 10.522, 17.756], [1.152, 3.429, 23.305], [1.149, 4.685, 21.724], [9.751, 5.763, 12.87], [9.561, 8.697, 17.142], [3.887, 3.843, 18.827], [7.433, 8.813, 14.053], [6.939, 1.884, 14.941], [6.959, 4.996, 14.416], [2.775, 0.565, 14.91], [8.12, 3.215, 19.104], [0.088, 9.658, 12.008], [0.072, 4.128, 16.595], [4.883, 1.311, 14.985], [0.679, 5.832, 15.204], [5.772, 9.681, 14.865], [0.324, 1.463, 13.621], [0.304, 2.486, 9.83], [4.617, 0.161, 19.25], [2.135, 0.355, 12.82], [6.258, 4.385, 12.506], [8.765, 10.011, 15.492], [6.516, 0.565, 20.094], [1.822, 3.679, 13.6], [0.791, 7.637, 13.336]]}, "run_times": ["melt and quench of 2 cells with the learned potential PET-MAD, 64 runs (166 atoms): 2,122 to 6,489 s each on 4 vCPUs (AMD EPYC, Intel Xeon).", "r²SCAN relaxation, 128 runs (166 atoms): 437 to 18,633 s each on 16 vCPUs (AMD EPYC, Intel Xeon).", "HSE06 single point, 4 runs (166 atoms): 492 to 839 s each on 16 vCPUs (AMD EPYC)."]}